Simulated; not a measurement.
{"formula": "Er3CoSi3", "space_group": "C2/m", "property": "orbital make-up of the electronic states", "method": {"name": "r²SCAN, with Löwdin's projections of the states", "program": "our DFT code", "known_error": "In our tests on 61 crystals, our DFT code and VASP agreed within 0.05 eV on a centre and 1 point on a share nine times in ten, but another choice of orbitals often changes a share by 10 to 60% of itself, and typically moves a centre by 0.1 eV, or by 0.3 for an early metal's d and 0.7 for a metal's p."}, "notes": ["Our DFT code projects the states on free atoms' orbitals, made orthogonal by Löwdin's method, and our own script averages over energy, so counts and shares are approximate.", "A shell's centre is the mean energy of the middle 80% of its filled states, over all its element's atoms, and its marks are the means around their 10% and 90% points. Its count includes its share of the bonds, so a formally empty shell has one too.", "Energies are from the Fermi level, and states are counted down to −12 eV, or −17 for Er 5d and Si 3p. A shell may have gaps between its marks, so its centre is a mean and needn't be a level. Weight in a distant band can pull a mark far out, and the centre too.", "Densities of states are of both spins, and are converged to about 5%, except beside narrow peaks and in dips. Those at the Fermi level are averaged over about 0.1 eV, so beside a steep edge they take in its tail.", "The rest of the states lies in shells that aren't named, such as most elements' outer s, or in no orbital, as between the atoms. Most metals' empty p shells aren't projected on, so their neighbours' counts and shares take in part of that weight.", "The d shell of Er is wide enough to take in part of the neighbours' states, so its weight in the filled states and at the Fermi level can be too high.", "The remaining notes are on the crystal's structure and ground state.", "Er is calculated as trivalent, with its 4f electrons held in the core, so their moment and levels are left out. Its PAW file is pslibrary's, regenerated with an added f projector that was set by agreement with VASP.", "r²SCAN puts the magnetic metals Cr, Fe and Co too low in energy beside many of their compounds, so one that has been made can seem unstable, most of all where that element is among its competing phases.", "r²SCAN can give a metal moments that are too large, or that the real one lacks, and can choose the wrong order."], "values": {"filled_shells": {"Er 5d": {"electrons_per_atom": 2.2, "centre_eV": -2.43, "lower_mark_eV": -7.2, "upper_mark_eV": -0.4}, "Co 3d": {"electrons_per_atom": 7.9, "centre_eV": -1.97, "lower_mark_eV": -3.5, "upper_mark_eV": -0.7}, "Si 3p": {"electrons_per_atom": 3.0, "centre_eV": -3.01, "lower_mark_eV": -5.9, "upper_mark_eV": -1.1}}, "states_at_the_fermi_level_per_eV_per_atom": 0.56, "mean_states_per_eV_per_atom_in_ranges_from_the_fermi_level": {"−1.5 to 0 eV": 0.69, "−0.3 to 0 eV": 0.38, "0 to 0.3 eV": 0.43, "0 to 1.5 eV": 0.48}, "shares_at_the_fermi_level_percent": {"Er 5d": 59, "Si 3p": 17, "Co 3d": 16, "the rest": 8}, "states_at_the_fermi_level_per_eV_per_atom_of_its_element": {"Er 5d": 0.77, "Co 3d": 0.64, "Si 3p": 0.22}}, "structure": {"cell": {"a": 10.292, "b": 4.143, "c": 13.332, "beta": 110.88}, "sites": [["Er", "4i", 0.0277, 0, 0.3809], ["Er", "4i", 0.1008, 0, 0.9201], ["Er", "4i", 0.2481, 0, 0.2274], ["Co", "4i", 0.2519, 0, 0.5867], ["Si", "4i", 0.3591, 0, 0.4557], ["Si", "4i", 0.3858, 0, 0.9236], ["Si", "4i", 0.4463, 0, 0.759]], "relaxed_in": "r²SCAN", "starting_structure": "a calculated one from the Materials Project"}, "ground_state": {"method": "r²SCAN", "program": "our DFT code", "energy_above_hull_meV_per_atom": 2, "magnetic_order_without_4f_moments": "antiferromagnetic"}, "notes_on_the_results": {"notes": ["Within 1.5 eV of the Fermi level the density of states, per eV and atom and averaged over about 0.1 eV, is highest (1.12) at −1.20 eV. Within 1.5 eV of the Fermi level it is lowest (0.27) at +0.25 eV."]}, "run_times": {"this_property": ["Our DFT code, r²SCAN single point with density of states (28 atoms, 108 k-points, 672-point k-mesh for the density of states, spin-polarised): 3.0 min on 16 vCPUs (AMD EPYC)."]}}